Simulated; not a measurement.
{"material": "amorphous Sn₀.₈Hf₀.₂O₁.₂₂N₀.₅₂ on GaN", "family": "amorphous insulators on GaN and silicon carbide", "design": {"channel": "GaN", "host": "Sn", "guest": "Hf", "share": 0.2, "nitrogen": 0.3}, "what": "one cell of amorphous Sn₀.₈Hf₀.₂O₁.₂₂N₀.₅₂", "formula": "Hf8Sn32N20O50", "method": "Quenched from the melt with the learned potential PET-MAD, which also gave the vibrations, and relaxed with its cell in r²SCAN (our DFT code). The gap with vibrations is from one snapshot, so its difference from the gap at rest is noisy. A gap is at Γ. It passes over one filled level for every 20 anions, and up to as many empty ones that are spread over fewer than ten atoms. The optical permittivity is from r²SCAN in VASP.", "check_against_measurements": {"summary": "Barriers for holes were compared with 18 photoemission values from three groups, mostly of simple oxides on GaN. A change of insulator within one group's values was 0.63 eV off, against 1.03 eV for predicting no change, but among the metal oxides alone it was hardly better than predicting no change. Barriers for electrons failed the same check (1.6 eV off, no better than no change), and oxynitrides, the interface's own dipole and the other properties are unchecked.", "properties": {"barrier for holes": {"bar": "missed, with an error in a change of 0.63 eV, where 0.5 was allowed and predicting no change gives 1.03", "least_change_taken_as_resolved": "0.65 eV"}}, "failed": {"barrier for electrons": "an error in a change of 1.63 eV, against a bar of 0.50 and 1.60 for predicting no change"}}, "caveats": ["By our own rule, a cell is partly crystallised if its cations' strongest Bragg peak is over half a perfect crystal's. Glassy ones have 0.15 to 0.4 of it, and some lie between.", "The hybrid's gaps of these glasses can miss those of real films by about 2 eV either way. Silica's is 9.9 eV against a measured 8.9 (Afanas'ev and Stesmans, 2000), and MgO's barriers on GaN are 2.3 eV for holes and 0.1 for electrons, against a measured 1.2 and 2.8 (Supardan and colleagues, 2019)."], "caution": "Some of these results are doubtful; see the notes after them.", "quench_ps": 13.8, "partly_crystallised": false, "density_g_cm3": 6.534, "optical_permittivity_zz": 4.98, "gap_ev": {"r2scan": 1.443, "hse06": 2.106, "dielectric_dependent_pbe0": 2.455, "dielectric_dependent_pbe0_with_vibrations": 2.337}, "cations": {"Hf": {"anions_around": 6.0, "median_bond_angstrom": 2.091}, "Sn": {"anions_around": 5.312, "median_bond_angstrom": 2.092}}, "largest_force_left_ev_angstrom": 0.407, "structure_from_learned_potential": {"lattice_angstrom": [[11.711, 0.0, 0.0], [0.0, 11.711, 0.0], [0.0, 0.0, 11.711]], "sites_fractional": [["Hf", 0.4773, 0.6747, 0.4223], ["O", 0.5816, 0.0733, 0.8501], ["O", 0.1657, 0.8214, 0.3233], ["Sn", 0.6866, 0.0905, 0.1383], ["N", 0.3362, 0.5324, 0.4522], ["N", 0.7602, 0.0038, 0.993], ["N", 0.5865, 0.4022, 0.6142], ["Sn", 0.686, 0.8579, 0.3284], ["O", 0.926, 0.3703, 0.8077], ["O", 0.6052, 0.7195, 0.2465], ["O", 0.7381, 0.2664, 0.5093], ["O", 0.7974, 0.5942, 0.9727], ["O", 0.6814, 0.633, 0.6702], ["N", 0.5166, 0.1058, 0.5778], ["Sn", 0.4801, 0.5385, 0.9989], ["Hf", 0.7898, 0.6389, 0.8069], ["Sn", 0.9386, 0.1147, 0.3252], ["O", 0.7594, 0.9751, 0.6528], ["Hf", 0.4432, 0.9854, 0.4439], ["Sn", 0.0478, 0.4021, 0.6803], ["O", 0.2059, 0.7638, 0.9951], ["Hf", 0.2811, 0.6178, 0.6087], ["Sn", 0.6965, 0.1047, 0.5537], ["O", 0.1036, 0.6864, 0.1772], ["Sn", 0.3246, 0.3725, 0.8317], ["O", 0.3635, 0.4761, 0.6958], ["O", 0.0558, 0.9762, 0.1366], ["N", 0.4879, 0.3887, 0.9111], ["O", 0.5292, 0.1522, 0.0762], ["Sn", 0.0589, 0.7313, 0.8972], ["Sn", 0.4518, 0.0417, 0.7338], ["O", 0.6437, 0.7561, 0.4689], ["N", 0.472, 0.3047, 0.4115], ["O", 0.327, 0.8963, 0.1538], ["Sn", 0.3655, 0.4245, 0.3202], ["Sn", 0.4275, 0.7891, 0.8396], ["N", 0.2895, 0.641, 0.4199], ["Sn", 0.6789, 0.8057, 0.6361], ["O", 0.2769, 0.2489, 0.5795], ["N", 0.3299, 0.9467, 0.8154], ["N", 0.0367, 0.3354, 0.522], ["Sn", 0.2181, 0.8927, 0.6939], ["Hf", 0.1035, 0.3599, 0.2233], ["N", 0.9443, 0.7845, 0.0171], ["N", 0.0693, 0.5678, 0.9843], ["Hf", 0.4761, 0.2041, 0.2425], ["Sn", 0.6879, 0.5652, 0.2445], ["Sn", 0.158, 0.2245, 0.4677], ["Sn", 0.9251, 0.4409, 0.4275], ["O", 0.0829, 0.0048, 0.6264], ["Sn", 0.8421, 0.147, 0.8773], ["N", 0.5155, 0.8422, 0.9867], ["O", 0.9553, 0.639, 0.7749], ["Sn", 0.1513, 0.9322, 0.4521], ["Sn", 0.7515, 0.4254, 0.9819], ["Sn", 0.167, 0.8555, 0.1488], ["O", 0.8381, 0.8661, 0.2615], ["Sn", 0.9217, 0.9522, 0.5934], ["O", 0.1221, 0.5566, 0.6467], ["N", 0.4185, 0.2215, 0.7716], ["O", 0.6311, 0.9826, 0.437], ["O", 0.3089, 0.5101, 0.9565], ["O", 0.0699, 0.8239, 0.7581], ["N", 0.761, 0.4602, 0.3644], ["O", 0.6406, 0.196, 0.2688], ["O", 0.1217, 0.3157, 0.0664], ["N", 0.3013, 0.9541, 0.5423], ["O", 0.9742, 0.2832, 0.3082], ["N", 0.1009, 0.0843, 0.3817], ["O", 0.8541, 0.7824, 0.6204], ["O", 0.4033, 0.6509, 0.1141], ["O", 0.6311, 0.4896, 0.0953], ["Sn", 0.7558, 0.3605, 0.6751], ["N", 0.5494, 0.8779, 0.7325], ["O", 0.2279, 0.305, 0.3282], ["Sn", 0.4446, 0.2719, 0.5932], ["Sn", 0.5327, 0.5419, 0.7104], ["O", 0.7152, 0.4642, 0.8147], ["O", 0.6006, 0.9455, 0.1992], ["O", 0.9043, 0.4133, 0.0559], ["O", 0.8747, 0.4639, 0.6059], ["O", 0.9972, 0.6132, 0.461], ["O", 0.8381, 0.6334, 0.2192], ["O", 0.2328, 0.5022, 0.2186], ["O", 0.8576, 0.0689, 0.4762], ["O", 0.0012, 0.8498, 0.4837], ["O", 0.5386, 0.5288, 0.3386], ["O", 0.7519, 0.8002, 0.823], ["Sn", 0.2276, 0.6007, 0.0724], ["Sn", 0.5396, 0.2258, 0.9168], ["O", 0.2951, 0.7221, 0.75], ["N", 0.1538, 0.3542, 0.8124], ["O", 0.7531, 0.197, 0.7214], ["N", 0.5218, 0.6351, 0.8575], ["Sn", 0.0422, 0.395, 0.9406], ["O", 0.4513, 0.8334, 0.3582], ["Sn", 0.6451, 0.9126, 0.8969], ["Sn", 0.6276, 0.3799, 0.4336], ["Sn", 0.9318, 0.6228, 0.0868], ["Hf", 0.0113, 0.7005, 0.6098], ["N", 0.8561, 0.0906, 0.1789], ["O", 0.4214, 0.352, 0.1798], ["O", 0.4619, 0.6613, 0.5915], ["O", 0.0265, 0.4985, 0.2892], ["Hf", 0.4739, 0.8226, 0.1514], ["O", 0.3914, 0.0833, 0.3238], ["O", 0.714, 0.2573, 0.9615], ["Sn", 0.1247, 0.6439, 0.3438], ["Sn", 0.8922, 0.9285, 0.1056], ["O", 0.1718, 0.7598, 0.5735]]}, "structure_after_r2scan": {"lattice_angstrom": [[11.475, -0.234, -0.09], [-0.234, 11.802, -0.205], [-0.09, -0.205, 11.843]], "sites_fractional": [["Hf", 0.4893, 0.6893, 0.4156], ["O", 0.581, 0.0816, 0.8581], ["O", 0.1731, 0.8203, 0.3229], ["Sn", 0.6805, 0.0809, 0.1555], ["N", 0.3073, 0.5154, 0.4571], ["N", 0.7678, 0.0135, 0.0168], ["N", 0.592, 0.4122, 0.6191], ["Sn", 0.6972, 0.8698, 0.3259], ["O", 0.9193, 0.3459, 0.7683], ["O", 0.608, 0.7209, 0.2587], ["O", 0.749, 0.2882, 0.511], ["O", 0.794, 0.6185, 0.9906], ["O", 0.6886, 0.6484, 0.6715], ["N", 0.5254, 0.1107, 0.5784], ["Sn", 0.4742, 0.5472, 0.9891], ["Hf", 0.7626, 0.6545, 0.8309], ["Sn", 0.9634, 0.0689, 0.3282], ["O", 0.769, 0.9836, 0.6472], ["Hf", 0.4535, 0.9881, 0.443], ["Sn", 0.0529, 0.391, 0.6658], ["O", 0.2101, 0.7483, 0.0013], ["Hf", 0.2783, 0.6126, 0.6045], ["Sn", 0.7109, 0.1214, 0.5565], ["O", 0.0872, 0.6776, 0.1902], ["Sn", 0.3224, 0.3697, 0.8237], ["O", 0.3633, 0.4815, 0.6978], ["O", 0.0341, 0.9783, 0.1779], ["N", 0.4627, 0.3839, 0.9318], ["O", 0.5228, 0.1474, 0.0841], ["Sn", 0.0629, 0.7154, 0.9003], ["Sn", 0.457, 0.0432, 0.7296], ["O", 0.6529, 0.7746, 0.4719], ["N", 0.4748, 0.3087, 0.4152], ["O", 0.3104, 0.9006, 0.1456], ["Sn", 0.3652, 0.4287, 0.3211], ["Sn", 0.4349, 0.796, 0.8407], ["N", 0.2968, 0.6328, 0.424], ["Sn", 0.6913, 0.8186, 0.64], ["O", 0.2763, 0.2703, 0.5802], ["N", 0.3342, 0.9475, 0.8142], ["N", 0.0333, 0.339, 0.504], ["Sn", 0.2249, 0.8778, 0.6912], ["Hf", 0.094, 0.3467, 0.2166], ["N", 0.9864, 0.8012, 0.0318], ["N", 0.0516, 0.5643, 0.9929], ["Hf", 0.4763, 0.2071, 0.2478], ["Sn", 0.6833, 0.5673, 0.243], ["Sn", 0.1642, 0.2368, 0.4581], ["Sn", 0.9213, 0.457, 0.4335], ["O", 0.0905, 0.9771, 0.622], ["Sn", 0.8359, 0.194, 0.8728], ["N", 0.5218, 0.8473, 0.9907], ["O", 0.9304, 0.642, 0.7893], ["Sn", 0.1623, 0.9332, 0.4537], ["Sn", 0.7555, 0.4418, 0.001], ["Sn", 0.1448, 0.8511, 0.1492], ["O", 0.8296, 0.7656, 0.2009], ["Sn", 0.9252, 0.9567, 0.573], ["O", 0.1189, 0.5534, 0.6635], ["N", 0.4192, 0.2224, 0.7682], ["O", 0.6393, 0.9935, 0.4363], ["O", 0.2983, 0.5278, 0.9372], ["O", 0.0805, 0.7983, 0.7615], ["N", 0.7546, 0.492, 0.3799], ["O", 0.6488, 0.2029, 0.269], ["O", 0.1361, 0.3388, 0.0589], ["N", 0.3169, 0.9393, 0.5466], ["O", 0.9829, 0.2264, 0.2615], ["N", 0.1295, 0.0851, 0.3906], ["O", 0.8704, 0.7941, 0.6054], ["O", 0.4031, 0.6534, 0.1121], ["O", 0.6153, 0.504, 0.0915], ["Sn", 0.7643, 0.3791, 0.6815], ["N", 0.559, 0.8837, 0.7371], ["O", 0.2274, 0.3043, 0.3157], ["Sn", 0.451, 0.2713, 0.5949], ["Sn", 0.5319, 0.5549, 0.6995], ["O", 0.7265, 0.4733, 0.8286], ["O", 0.5864, 0.9414, 0.208], ["O", 0.8975, 0.346, 0.9904], ["O", 0.8875, 0.4892, 0.6058], ["O", 0.9972, 0.6206, 0.4598], ["O", 0.8341, 0.5113, 0.1643], ["O", 0.2341, 0.5069, 0.2175], ["O", 0.8773, 0.0978, 0.4921], ["O", 0.9791, 0.9061, 0.4198], ["O", 0.5256, 0.5368, 0.3375], ["O", 0.7652, 0.8222, 0.8361], ["Sn", 0.2235, 0.5916, 0.0739], ["Sn", 0.5271, 0.2284, 0.9297], ["O", 0.3076, 0.7229, 0.7402], ["N", 0.1488, 0.3431, 0.8019], ["O", 0.7354, 0.2131, 0.7171], ["N", 0.5389, 0.6402, 0.8551], ["Sn", 0.0497, 0.3982, 0.9302], ["O", 0.4496, 0.8352, 0.3503], ["Sn", 0.6501, 0.9309, 0.9029], ["Sn", 0.6299, 0.3918, 0.4428], ["Sn", 0.9261, 0.6478, 0.1086], ["Hf", 0.9984, 0.6794, 0.6297], ["N", 0.8103, 0.9978, 0.2543], ["O", 0.4274, 0.3504, 0.1879], ["O", 0.4663, 0.6569, 0.5809], ["O", 0.0273, 0.4804, 0.299], ["Hf", 0.4575, 0.8262, 0.1489], ["O", 0.3955, 0.0847, 0.331], ["O", 0.6956, 0.2766, 0.9647], ["Sn", 0.132, 0.6449, 0.3505], ["Sn", 0.8774, 0.9116, 0.1101], ["O", 0.1522, 0.7521, 0.5676]]}, "notes_on_the_results": {"known_limit": "Against 12 measured cases on GaN and SiC, ten of this method's conduction edges were within about 0.8 eV, as often high as low. MgO's was about 3 eV too low, and that of an oxide of Al and Ti 1.5 eV too high. So a change in the barrier for electrons between insulators was no better than predicting none. "}, "run_times": ["r²SCAN and HSE06 on the channel's crystal in our DFT code (4 atoms): 11 s on 16 vCPUs (Intel Xeon).", "melt, quench and vibrations of the glass with PET-MAD, 6 runs (110 atoms): 2,010 to 2,147 s each on 4 vCPUs (AMD EPYC).", "r²SCAN relaxation of the glass in our DFT code, 6 runs (110 atoms): 217 to 1,774 s each on 16 vCPUs (AMD EPYC, Intel Xeon).", "levels of the glass in our DFT code, once with HSE06 and twice with dielectric-dependent PBE0, 6 runs (110 atoms): 431 to 950 s each on 16 vCPUs (AMD EPYC, Intel Xeon).", "melt and quench of the insulator on the channel with PET-MAD, 10 runs (299 atoms): 1,138 to 5,496 s each on 16 vCPUs (AMD EPYC, Intel Xeon).", "r²SCAN relaxation of the stack in our DFT code, 10 runs (389 atoms): 470 to 986 s each on 16 vCPUs (AMD EPYC, Intel Xeon)."]}